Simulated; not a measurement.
{"material": "Pm-3m PrB₆(111) on Cmcm YGe(010)", "family": "joints between two conductors", "design": {"substrate": "YGe", "film": "PrB6", "fit": 1}, "method": "One abrupt interface between two stoichiometric slabs in vacuum, at 0 K, with the film strained to the substrate. Indices are on the axes of each space group's standard setting. Each crystal was relaxed beforehand in r²SCAN+rVV10 in VASP. The learned potential PET-MAD ranked its faces and endings, and with D3 chose the arrangement, and but for magnetic metals and some other magnets set the film's thinning and inner displacements and each slab's far face, which DFT holds as they are. r²SCAN+rVV10 in our DFT code (PAW, 480 eV, dipole correction) relaxed up to 6 Å on each side of the interface, and the same atoms of each slab alone, for up to three pairs of endings. The values are those of the pair with the highest work of separation less the cost of its two cuts, which is the potential's less what the bare slabs gain in DFT.", "check_against_measurements": {"summary": "The works were compared with published values for 30 pairs. The 6 pairs of solid elements, whose values rest on estimated surface energies, were 0.27 J/m² off (root mean square), but the 24 of a metal on a carbide, nitride or boride, mostly measured as liquid drops and then raised by 28% (the median by which the solid metals' calculated surface energies exceed their liquids' measured surface tensions), were 1.3 J/m² too high on average, and their differences hardly beat predicting none (1.15 against 1.26 J/m²). The work functions of 41 faces, nearly all of elements, were 0.31 eV off, and 0.11 eV too low on average. Works between other compounds, and the distance, are unchecked. About a fifth of the library was added after this comparison: most of its magnets, ordered alloys and semimetals, every crystal of over 24 atoms, and those with Pr, Nd or a noble gas.", "properties": {"work of separation": {"bar": "missed, with an error in a change of 1.18 J/m², against a bar of 0.45 and 1.44 for predicting no change", "least_change_taken_as_resolved": "1.45 J/m²"}, "contact potential": {"bar": "missed, with an error in a change of 0.41 eV, against a bar of 0.30 and 0.82 for predicting no change", "least_change_taken_as_resolved": "0.45 eV"}}}, "warnings": ["The 4f electrons of Pr are held in the core, as for a trivalent atom, by pslibrary's PAW files with an added f projector that was set by agreement with VASP.", "Nothing tests how far the two crystals would react in time, or whether this interface could be grown. Other faces, endings or oxygen contents can give very different values."], "substrate": {"formula": "YGe", "space_group": "Cmcm", "lattice_lengths_A": [4.276, 10.685, 3.942], "face": "(010)", "cells_in_the_ending": 1, "outer_planes_before_relaxing": "Ge, Y at 0.6 Å, Y at 3.0 Å", "on_the_relaxed_bare_face": "each element's outermost atom lies at a depth of 0.0 Å for Ge and 0.2 Å for Y", "bare_work_function_eV": 4.45}, "film": {"formula": "PrB6", "space_group": "Pm-3m", "lattice_lengths_A": [4.135, 4.135, 4.135], "face": "(111)", "cells_in_the_ending": 1, "outer_planes_before_relaxing": "B₃, Pr at 0.5 Å, B₃ at 1.0 Å, B₃ at 2.4 Å", "on_the_relaxed_bare_face": "each element's outermost atom lies at a depth of 0.0 Å for B and 0.5 Å for Pr", "note": "The lattice lengths are the unstrained crystal's, and the bare levels the strained film's.", "bare_work_function_eV": 4.06}, "fit": "4 cells of PrB₆(111) on 7 of YGe(010), with [10-1] along [101], in 118.0 Å² and 224 atoms; the film is strained by +3.0% and −3.3% in the plane and +0.2% along its normal", "values": {"work_of_separation_J_per_m2": 1.66, "shortest_distance_across_A": 2.15, "contact_potential_eV": -0.38}, "standard_errors": {}, "definitions": {"work_of_separation_J_per_m2": "The energy to part the interface into two relaxed slabs, with the film still strained.", "shortest_distance_across_A": "The shortest distance between an atom of the substrate and one of the film.", "contact_potential_eV": "The film's work function less the substrate's, on the bare faces that join."}, "search": ["the learned potential PET-MAD, with D3's dispersion, relaxed 32 placings of 2 pairs of endings, and has a work of separation of 1.72 J/m² for this one", "YGe ends, before relaxing and in one cell of its face, in Ge, Y at 0.6 Å, Y at 3.0 Å", "PrB₆ ends, before relaxing and in one cell of its face, in B₃, Pr at 0.5 Å, B₃ at 1.0 Å, B₃ at 2.4 Å", "the potential has no spin, and was given La in place of Pr"], "other_endings": ["in the same DFT with YGe ending in Y, Ge at 0.6 Å, Ge at 2.4 Å, Y at 3.0 Å, which ranks 0.15 J/m² behind: contact potential +1.46 eV and work of separation 1.48 J/m², with a bare work function of 2.60 eV for YGe and B–Ge nearest across (its joined cell's furthest atom, of Y, moved 0.54 Å)"], "bonding": "shortest distance across 2.15 Å (B–Ge, the film's atom first); contacts within 1.17 times their covalent radii and 0.7 Å of both atoms' shortest: B–Ge 6.8 per nm² at 2.15–2.30 Å, B–Y 11.9 per nm² at 2.50–2.99 Å, Pr–Ge 0.8 per nm² at 2.92 Å, Pr–Y 1.7 per nm² at 3.37–3.41 Å", "structure": {"cell_A": [[3.942, 4.276, 0.0], [-15.769, 12.829, 0.0], [0.0, 0.0, 40.32]], "symbols": "Ge Y Y Ge Ge Y Y Ge Ge Y Y Ge Ge Y Y Ge Ge Y Y Ge Ge Y Y Ge Ge Y Y Ge Ge Y Y Ge Ge Y Y Ge Ge Y Y Ge Ge Y Y Ge Ge Y Y Ge Ge Y Y Ge Ge Y Y Ge Ge Y Y Ge Ge Y Y Ge Ge Y Y Ge Ge Y Y Ge Ge Y Y Ge Ge Y Y Ge Ge Y Y Ge B B B Pr B B B B B B Pr B B B B B B Pr B B B B B B Pr B B B B B B Pr B B B B B B Pr B B B B B B Pr B B B B B B Pr B B B B B B Pr B B B B B B Pr B B B B B B Pr B B B B B B Pr B B B B B B Pr B B B B B B Pr B B B B B B Pr B B B B B B Pr B B B B B B Pr B B B B B B Pr B B B B B B Pr B B B B B B Pr B B B", "substrate_atoms": 84, "positions_from_the_learned_potential_A": [[-10.85, 12.83, 6.96], [-12.82, 10.69, 7.19], [-10.84, 12.83, 9.78], [-12.81, 10.69, 10.4], [-10.84, 14.97, 12.17], [-8.87, 12.83, 12.74], [-10.84, 14.97, 15.13], [-12.81, 12.83, 15.7], [-10.89, 12.85, 17.52], [-12.8, 10.68, 18.16], [-14.62, 13.13, 20.42], [-13.09, 10.66, 21.05], [-6.91, 8.55, 6.96], [-4.93, 10.69, 7.19], [-6.9, 8.55, 9.78], [-4.93, 10.69, 10.4], [-6.9, 10.69, 12.17], [-4.93, 8.55, 12.74], [-6.9, 10.69, 15.13], [-8.87, 8.55, 15.7], [-6.93, 8.49, 17.49], [-4.99, 10.63, 18.14], [-7.04, 12.84, 20.79], [-5.07, 10.46, 20.97], [-6.91, 12.83, 6.96], [-8.88, 10.69, 7.19], [-6.9, 12.83, 9.78], [-8.87, 10.69, 10.4], [-10.84, 10.69, 12.17], [-8.87, 8.55, 12.74], [-10.84, 10.69, 15.13], [-8.87, 12.83, 15.7], [-6.94, 12.81, 17.48], [-8.92, 10.68, 17.99], [-11.05, 12.69, 21.17], [-8.99, 10.65, 20.63], [-2.96, 4.28, 6.96], [-0.99, 6.41, 7.19], [-2.96, 4.27, 9.78], [-0.99, 6.41, 10.4], [-2.96, 6.41, 12.17], [-0.99, 4.28, 12.74], [-2.96, 6.41, 15.13], [-4.93, 4.28, 15.7], [-2.94, 4.28, 17.47], [-0.96, 6.42, 18.09], [-3.02, 8.34, 20.62], [-0.96, 6.38, 21.01], [-2.96, 8.55, 6.96], [-4.93, 6.41, 7.19], [-2.96, 8.55, 9.78], [-4.93, 6.41, 10.4], [-6.9, 6.41, 12.17], [-4.93, 4.28, 12.74], [-6.9, 6.41, 15.13], [-4.93, 8.55, 15.7], [-2.99, 8.51, 17.55], [-4.96, 6.36, 18.13], [-7.05, 8.41, 20.63], [-4.95, 6.14, 21.06], [-14.79, 12.83, 6.96], [-12.82, 14.97, 7.19], [-14.78, 12.83, 9.78], [-12.81, 14.97, 10.4], [0.99, 2.14, 12.17], [-12.81, 12.83, 12.74], [0.99, 2.14, 15.13], [2.96, 4.28, 15.7], [-14.72, 12.86, 17.48], [-12.76, 15.03, 18.11], [1.18, 4.55, 20.65], [-12.65, 15.29, 21.01], [0.98, 4.28, 6.96], [-0.99, 2.14, 7.19], [0.98, 4.27, 9.78], [-0.99, 2.14, 10.4], [0.99, 6.41, 12.17], [2.96, 4.28, 12.74], [0.99, 6.41, 15.13], [-0.99, 4.28, 15.7], [1.04, 4.32, 17.51], [-0.9, 2.19, 18.06], [-2.87, 4.2, 20.44], [-0.66, 2.36, 20.86], [-8.94, 10.04, 33.36], [-7.51, 6.2, 33.35], [-7.89, 11.24, 33.36], [-6.2, 8.77, 32.94], [-9.27, 8.66, 32.61], [-4.75, 11.33, 32.62], [-6.47, 11.66, 32.63], [-5.72, 10.99, 31.15], [-6.3, 12.61, 31.14], [-8.52, 8.0, 31.12], [-8.84, 10.86, 30.58], [-6.01, 9.71, 30.15], [-5.43, 8.08, 30.16], [-7.18, 8.41, 30.16], [-6.4, 7.75, 28.72], [-6.99, 9.38, 28.71], [-5.24, 9.05, 28.71], [-5.56, 11.92, 28.2], [-6.68, 6.47, 27.75], [-8.08, 10.2, 27.76], [-3.9, 9.45, 27.77], [-9.06, 9.86, 26.35], [-3.7, 10.42, 26.34], [-7.88, 11.14, 26.33], [-6.17, 8.68, 25.78], [-9.33, 8.56, 25.4], [-4.79, 11.23, 25.38], [-6.52, 11.51, 25.39], [-5.71, 10.9, 23.91], [-6.35, 12.5, 23.94], [-8.53, 7.97, 23.95], [-8.77, 10.77, 23.56], [-5.96, 9.64, 22.81], [-5.54, 7.95, 23.0], [-7.1, 8.4, 23.19], [-3.03, 8.97, 33.36], [-1.6, 5.13, 33.35], [-5.91, 5.9, 33.36], [-0.29, 7.7, 32.94], [-3.36, 7.59, 32.61], [-2.78, 5.99, 32.62], [-4.49, 6.31, 32.63], [-3.75, 5.65, 31.15], [-4.33, 7.26, 31.14], [-2.6, 6.93, 31.12], [-2.93, 9.79, 30.58], [-4.04, 4.36, 30.15], [0.49, 7.01, 30.16], [-1.27, 7.34, 30.16], [-0.49, 6.68, 28.72], [-1.07, 8.31, 28.71], [-3.27, 3.7, 28.71], [-3.59, 6.57, 28.2], [-0.76, 5.4, 27.69], [-2.16, 9.12, 27.76], [-1.94, 4.1, 27.72], [-3.12, 8.79, 26.35], [-1.76, 5.06, 26.29], [-5.9, 5.81, 26.34], [-0.35, 7.57, 25.6], [-3.41, 7.51, 25.35], [-2.85, 5.88, 25.32], [-4.57, 6.22, 25.38], [-3.85, 5.57, 23.89], [-4.39, 7.21, 23.93], [-2.69, 6.89, 23.87], [-2.96, 9.88, 23.6], [-4.28, 4.42, 22.74], [0.3, 7.05, 22.71], [-1.42, 7.36, 22.87], [-1.06, 3.63, 33.36], [-15.39, 12.62, 33.35], [-0.0, 4.83, 33.36], [1.68, 2.35, 32.94], [-1.39, 2.24, 32.61], [3.13, 4.92, 32.62], [1.42, 5.24, 32.63], [2.16, 4.58, 31.15], [1.59, 6.19, 31.14], [-0.63, 1.59, 31.12], [-0.95, 4.45, 30.58], [1.87, 3.3, 30.15], [-13.31, 14.49, 30.16], [0.71, 1.99, 30.16], [-14.28, 14.17, 28.72], [0.9, 2.96, 28.71], [-13.13, 15.46, 28.71], [2.32, 5.5, 28.2], [-14.58, 12.9, 27.68], [-0.19, 3.76, 27.69], [-11.81, 15.87, 27.71], [-1.2, 3.43, 26.27], [-11.64, 16.85, 26.26], [-0.01, 4.72, 26.24], [1.62, 2.25, 25.53], [-1.51, 2.18, 25.21], [3.04, 4.84, 25.22], [1.29, 5.14, 25.19], [2.08, 4.5, 23.71], [1.46, 6.15, 23.71], [-0.71, 1.54, 23.76], [-1.05, 4.41, 23.49], [1.87, 3.13, 22.78], [-13.44, 14.31, 22.75], [0.59, 1.91, 22.66], [-10.91, 15.38, 33.36], [-9.48, 11.55, 33.35], [-13.8, 12.31, 33.36], [-8.17, 14.11, 32.94], [-11.24, 14.0, 32.61], [-10.67, 12.4, 32.62], [-12.38, 12.73, 32.63], [-11.63, 12.06, 31.15], [-12.21, 13.68, 31.14], [-10.49, 13.35, 31.12], [-10.81, 16.21, 30.58], [-11.93, 10.78, 30.15], [-7.4, 13.42, 30.16], [-9.15, 13.75, 30.16], [-8.37, 13.1, 28.72], [-8.96, 14.72, 28.71], [-11.15, 10.11, 28.71], [-11.48, 12.99, 28.2], [-8.66, 11.83, 27.73], [-10.06, 15.54, 27.7], [-9.83, 10.54, 27.75], [-11.06, 15.21, 26.27], [-9.63, 11.5, 26.3], [-13.81, 12.22, 26.26], [-8.19, 14.02, 25.73], [-11.34, 13.92, 25.26], [-10.71, 12.3, 25.28], [-12.47, 12.59, 25.25], [-11.63, 11.93, 23.81], [-12.32, 13.54, 23.79], [-10.53, 13.27, 23.82], [-10.88, 16.11, 23.52], [-11.85, 10.61, 22.82], [-7.52, 13.33, 23.2], [-9.14, 13.64, 22.88]], "relaxed_positions_A": [[-10.85, 12.83, 6.96], [-12.82, 10.69, 7.19], [-10.84, 12.83, 9.78], [-12.81, 10.69, 10.4], [-10.84, 14.97, 12.17], [-8.87, 12.83, 12.74], [-10.84, 14.97, 15.13], [-12.81, 12.83, 15.7], [-10.87, 12.85, 17.52], [-12.79, 10.68, 18.15], [-14.62, 13.11, 20.42], [-13.07, 10.64, 21.09], [-6.91, 8.55, 6.96], [-4.93, 10.69, 7.19], [-6.9, 8.55, 9.78], [-4.93, 10.69, 10.4], [-6.9, 10.69, 12.17], [-4.93, 8.55, 12.74], [-6.9, 10.69, 15.13], [-8.87, 8.55, 15.7], [-6.95, 8.51, 17.49], [-5.0, 10.64, 18.14], [-7.03, 12.82, 20.77], [-5.02, 10.48, 21.0], [-6.91, 12.83, 6.96], [-8.88, 10.69, 7.19], [-6.9, 12.83, 9.78], [-8.87, 10.69, 10.4], [-10.84, 10.69, 12.17], [-8.87, 8.55, 12.74], [-10.84, 10.69, 15.13], [-8.87, 12.83, 15.7], [-6.93, 12.81, 17.49], [-8.92, 10.68, 17.97], [-11.05, 12.68, 21.21], [-8.99, 10.65, 20.64], [-2.96, 4.28, 6.96], [-0.99, 6.41, 7.19], [-2.96, 4.27, 9.78], [-0.99, 6.41, 10.4], [-2.96, 6.41, 12.17], [-0.99, 4.28, 12.74], [-2.96, 6.41, 15.13], [-4.93, 4.28, 15.7], [-2.93, 4.28, 17.51], [-0.97, 6.43, 18.1], [-3.04, 8.35, 20.57], [-0.98, 6.29, 21.06], [-2.96, 8.55, 6.96], [-4.93, 6.41, 7.19], [-2.96, 8.55, 9.78], [-4.93, 6.41, 10.4], [-6.9, 6.41, 12.17], [-4.93, 4.28, 12.74], [-6.9, 6.41, 15.13], [-4.93, 8.55, 15.7], [-2.98, 8.53, 17.51], [-4.95, 6.38, 18.08], [-7.05, 8.45, 20.62], [-5.08, 6.31, 20.93], [-14.79, 12.83, 6.96], [-12.82, 14.97, 7.19], [-14.78, 12.83, 9.78], [-12.81, 14.97, 10.4], [0.99, 2.14, 12.17], [-12.81, 12.83, 12.74], [0.99, 2.14, 15.13], [2.96, 4.28, 15.7], [-14.73, 12.84, 17.5], [-12.78, 15.02, 18.11], [1.17, 4.47, 20.67], [-12.6, 15.26, 21.03], [0.98, 4.28, 6.96], [-0.99, 2.14, 7.19], [0.98, 4.27, 9.78], [-0.99, 2.14, 10.4], [0.99, 6.41, 12.17], [2.96, 4.28, 12.74], [0.99, 6.41, 15.13], [-0.99, 4.28, 15.7], [1.02, 4.32, 17.52], [-0.93, 2.17, 18.05], [-2.97, 4.2, 20.5], [-0.73, 2.32, 20.87], [-8.86, 9.98, 33.35], [-7.42, 6.14, 33.34], [-7.8, 11.18, 33.35], [-6.11, 8.71, 32.93], [-9.19, 8.6, 32.6], [-4.67, 11.27, 32.61], [-6.38, 11.6, 32.62], [-5.64, 10.93, 31.14], [-6.21, 12.55, 31.13], [-8.43, 7.94, 31.11], [-8.75, 10.8, 30.57], [-5.93, 9.65, 30.14], [-5.34, 8.02, 30.15], [-7.09, 8.35, 30.15], [-6.31, 7.69, 28.71], [-6.9, 9.32, 28.7], [-5.16, 8.99, 28.7], [-5.48, 11.86, 28.19], [-6.6, 6.41, 27.74], [-8.0, 10.13, 27.75], [-3.82, 9.38, 27.77], [-8.99, 9.78, 26.35], [-3.63, 10.36, 26.33], [-7.81, 11.08, 26.31], [-6.1, 8.61, 25.77], [-9.27, 8.49, 25.39], [-4.72, 11.15, 25.39], [-6.46, 11.44, 25.38], [-5.65, 10.81, 23.91], [-6.28, 12.42, 23.93], [-8.45, 7.9, 23.95], [-8.7, 10.68, 23.55], [-5.89, 9.55, 22.81], [-5.43, 7.84, 22.89], [-7.03, 8.33, 23.16], [-2.94, 8.91, 33.35], [-1.51, 5.07, 33.34], [-5.83, 5.84, 33.35], [-0.2, 7.64, 32.93], [-3.27, 7.53, 32.6], [-2.7, 5.93, 32.61], [-4.41, 6.25, 32.62], [-3.66, 5.59, 31.14], [-4.24, 7.2, 31.13], [-2.52, 6.87, 31.11], [-2.84, 9.73, 30.57], [-3.96, 4.31, 30.14], [0.57, 6.95, 30.15], [-1.18, 7.28, 30.15], [-0.4, 6.62, 28.71], [-0.99, 8.25, 28.7], [-3.18, 3.64, 28.7], [-3.51, 6.51, 28.19], [-0.68, 5.33, 27.71], [-2.09, 9.05, 27.76], [-1.86, 4.02, 27.74], [-3.05, 8.72, 26.34], [-1.68, 5.0, 26.31], [-5.83, 5.74, 26.33], [-0.3, 7.52, 25.7], [-3.36, 7.46, 25.34], [-2.78, 5.81, 25.36], [-4.51, 6.14, 25.39], [-3.75, 5.47, 23.94], [-4.32, 7.11, 23.9], [-2.61, 6.81, 23.91], [-2.88, 9.84, 23.59], [-4.1, 4.2, 22.97], [0.41, 6.88, 22.77], [-1.34, 7.29, 22.93], [-0.97, 3.57, 33.35], [-15.31, 12.56, 33.34], [0.08, 4.77, 33.35], [1.77, 2.29, 32.93], [-1.3, 2.18, 32.6], [3.22, 4.86, 32.61], [1.5, 5.18, 32.62], [2.25, 4.52, 31.14], [1.67, 6.13, 31.13], [-0.55, 1.53, 31.11], [-0.87, 4.39, 30.57], [1.96, 3.24, 30.14], [-13.23, 14.43, 30.15], [0.79, 1.93, 30.15], [-14.2, 14.11, 28.71], [0.98, 2.9, 28.7], [-13.04, 15.4, 28.7], [2.41, 5.45, 28.19], [-14.49, 12.83, 27.69], [-0.11, 3.69, 27.71], [-11.72, 15.8, 27.72], [-1.12, 3.35, 26.29], [-11.55, 16.78, 26.27], [0.06, 4.65, 26.26], [1.7, 2.19, 25.62], [-1.44, 2.09, 25.25], [3.13, 4.75, 25.27], [1.36, 5.03, 25.25], [2.16, 4.38, 23.78], [1.52, 6.02, 23.77], [-0.64, 1.46, 23.8], [-1.06, 4.32, 23.52], [1.91, 3.04, 22.8], [-13.42, 14.21, 22.77], [0.61, 1.86, 22.68], [-10.83, 15.33, 33.35], [-9.4, 11.49, 33.34], [-13.71, 12.25, 33.35], [-8.09, 14.05, 32.93], [-11.16, 13.94, 32.6], [-10.58, 12.34, 32.61], [-12.29, 12.67, 32.62], [-11.55, 12.0, 31.14], [-12.13, 13.62, 31.13], [-10.4, 13.29, 31.11], [-10.72, 16.15, 30.57], [-11.84, 10.72, 30.14], [-7.31, 13.36, 30.15], [-9.06, 13.69, 30.15], [-8.29, 13.04, 28.71], [-8.87, 14.66, 28.7], [-11.07, 10.06, 28.7], [-11.39, 12.93, 28.19], [-8.59, 11.76, 27.73], [-9.97, 15.46, 27.71], [-9.75, 10.46, 27.76], [-10.98, 15.12, 26.28], [-9.56, 11.43, 26.29], [-13.73, 12.15, 26.26], [-8.15, 13.95, 25.73], [-11.27, 13.85, 25.26], [-10.65, 12.22, 25.29], [-12.41, 12.51, 25.27], [-11.57, 11.85, 23.83], [-12.28, 13.47, 23.82], [-10.46, 13.2, 23.83], [-10.85, 16.05, 23.55], [-11.77, 10.54, 22.81], [-7.48, 13.25, 23.19], [-9.08, 13.56, 22.89]], "largest_force_eV_per_A": 0.05}, "run_times": ["structure search with the learned potential PET-MAD and D3 (224 atoms): 380 s on 16 vCPUs (Intel Xeon).", "r²SCAN+rVV10 relaxation of a slab in our DFT code, 4 runs (84 to 224 atoms): 103 to 2,551 s each on 16 vCPUs (Intel Xeon).", "r²SCAN+rVV10 single point of a slab in our DFT code, 2 runs (224 atoms): 153 to 338 s each on 60 vCPUs (Intel Xeon).", "r²SCAN+rVV10 single point of a slab in our DFT code, 2 runs (84 to 140 atoms): 164 to 196 s each on 16 vCPUs (AMD EPYC, Intel Xeon).", "r²SCAN+rVV10 relaxation of a slab in our DFT code (84 atoms): 622 s on 16 vCPUs (AMD EPYC).", "r²SCAN+rVV10 single point of a slab in our DFT code (84 atoms): 632 s on 16 vCPUs (Intel Xeon)."]}